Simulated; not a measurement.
{"formula": "Ba2CuMgMn2F14", "space_group": "P-1", "property": "magnetic ground state among collinear orders", "method": {"name": "r²SCAN+U (U = 3 eV on Cu and 1.7 eV on Mn)", "program": "dft", "known_error": "On oxides and halides with a U in our tests, it told rightly whether a magnet has a net moment or is an antiferromagnet in 158 of 184, missed measured ordered moments by 0.3 μB on average, and gave an order to 10 of 11 that really have none. Its competing phases and elements may have used any of our builds. Put on one zero, their energies agreed within 0.13 meV per atom in nine of ten, but about one magnetic run in fifty ended in another state."}, "notes": ["The moments are spins alone, and a site's is that within a sphere whose radius is about 0.4 of its atom's shortest bond.", "A label such as Cu1 counts that element's sites, in the structure's order.", "In our tests on five chlorides and bromides, the gap in r²SCAN with a U was up to 1.5 eV too narrow. We have tested no fluoride, whose gap may be several eV too narrow.", "Where Cu is beyond divalent, the gap and the moments can be false: r²SCAN with a U gave both to LaCuO₃, whose films are paramagnetic metals (Wang et al., arXiv:2504.07369, 2025)."], "caution": "Some of these results are doubtful; see the notes after them.", "structure": {"cell": {"a": 5.262, "b": 7.287, "c": 14.592, "alpha": 87.02, "beta": 89.92, "gamma": 70.56}, "sites": [["Ba", "2i", 0.2431, 0.3721, 0.3736], ["Ba", "2i", 0.3755, 0.3642, 0.8774], ["Cu", "1a", 0, 0, 0], ["Cu", "1b", 0, 0, 0.5], ["Mg", "2i", 0.0301, 0.0305, 0.7504], ["Mn", "2i", 0.3709, 0.2393, 0.1276], ["Mn", "2i", 0.3925, 0.2315, 0.6243], ["F", "2i", 0.0257, 0.0811, 0.3737], ["F", "2i", 0.0912, 0.271, 0.5438], ["F", "2i", 0.0969, 0.206, 0.2088], ["F", "2i", 0.0979, 0.3004, 0.7288], ["F", "2i", 0.1146, 0.8871, 0.1223], ["F", "2i", 0.1531, 0.4832, 0.0902], ["F", "2i", 0.2368, 0.1438, 0.0117], ["F", "2i", 0.3399, 0.4907, 0.5985], ["F", "2i", 0.3446, 0.7772, 0.2863], ["F", "2i", 0.3622, 0.7162, 0.9533], ["F", "2i", 0.3727, 0.8359, 0.4911], ["F", "2i", 0.3831, 0.9959, 0.8339], ["F", "2i", 0.4073, 0.9837, 0.6584], ["F", "2i", 0.4775, 0.6382, 0.7727]], "relaxed_in": "r²SCAN+U (U = 3 eV on Cu and 1.7 eV on Mn)", "starting_structure": "a calculated one from the Materials Project"}, "values": {"magnetic_order": "ferrimagnetic", "kind_of_order_is_decided_in_this_method": false, "net_moment_μB_per_formula_unit": 7.0, "magnetisation_T": 0.31, "site_moments_μB": {"Cu1": -0.79, "Cu2": -0.8, "Mn1": 3.25, "Mn2": 3.25, "F14": 0.06, "F4": 0.05, "F5": -0.05, "F1": -0.05}, "list_of_orders": [{"order": "the ground state's order (spins opposed in all of the Cu1–Mn1 pairs at 3.59 Å, all of the Cu2–Mn2 pairs at 3.61 Å, none of the Mn1–Mn2 pairs at 4.72 Å and all of the Cu1–Mn1 pairs at 5.46 Å)", "energy_meV_per_magnetic_atom": -10.8}, {"order": "spins opposed in all of the Cu1–Mn1 pairs at 3.59 Å, all of the Cu2–Mn2 pairs at 3.61 Å, none of the Mn1–Mn2 pairs at 4.72 Å and none of the Cu1–Mn1 pairs at 5.46 Å", "energy_meV_per_magnetic_atom": -10.7}, {"order": "spins opposed in all of the Cu1–Mn1 pairs at 3.59 Å, all of the Cu2–Mn2 pairs at 3.61 Å, all of the Mn1–Mn2 pairs at 4.72 Å and all of the Cu1–Mn1 pairs at 5.46 Å", "energy_meV_per_magnetic_atom": -10.7}, {"order": "parallel spins", "energy_meV_per_magnetic_atom": 0}]}, "ground_state": {"method": "r²SCAN+U", "program": "dft", "energy_above_hull_meV_per_atom": 26}, "notes_on_the_results": {"notes": ["By their coarse meshes of k-points, the list's energies can be several meV off.", "The crystal's relaxation began in space group P1 with 40 atoms in the primitive cell, and ended within 0.03 Å of the higher symmetry of space group P-1.", "The magnetic order is undecided, since the lowest states are too close to rank with confidence. One of them has opposed spins and no net moment, and the values are for another. Spins are opposed in all of the Cu1–Mn1 pairs at 3.60 Å and in all of the Cu2–Mn2 pairs at 3.61 Å.", "This is the lowest state found from 60 collinear starts. The list's distances and energies, per Cu or Mn atom, are from rougher runs with fewer k-points, on the structure relaxed from parallel spins. With the two compared states relaxed and with the full k-points, this state lies 11.3 meV per Cu or Mn atom below parallel spins. The list leaves out further states, from −10.6 up.", "The electrons with a U may settle in several states, and this is the lowest that a search found in this cell."]}}